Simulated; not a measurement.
{"formula": "NaTaO3", "space_group": "Pnma", "property": "orbital make-up of the electronic states", "method": {"name": "r²SCAN, with Löwdin's projections of the states", "program": "our DFT code", "known_error": "In our tests on 61 crystals, our DFT code and VASP agreed within 0.05 eV on a centre and 1 point on a share nine times in ten, but another choice of orbitals often changes a share by 10 to 60% of itself, and typically moves a centre by 0.1 eV, or by 0.3 for an early metal's d and 0.7 for a metal's p."}, "notes": ["Our DFT code projects the states on free atoms' orbitals, made orthogonal by Löwdin's method, and our own script averages over energy, so counts and shares are approximate.", "A shell's centre is the mean energy of the middle 80% of its filled states, over all its element's atoms, and its marks are the means around their 10% and 90% points. Its count includes its share of the bonds, so a formally empty shell has one too.", "What a shell has below the lowest energy that is counted, as in the 2s bands of N, O and F, is left out, so its count can be short.", "Energies are from the valence-band top, and states are counted down to −12 eV. A shell may have gaps between its marks, so its centre is a mean and needn't be a level. Weight in a distant band can pull a mark far out, and the centre too.", "The shares of the highest filled and the lowest empty state are means over any states that are degenerate with them. Those within 0.3 eV can differ, since a flatter band nearby can outweigh that state.", "The rest of the states lies in shells that aren't named, such as most elements' outer s, or in no orbital, as between the atoms. Most metals' empty p shells aren't projected on, so their neighbours' counts and shares take in part of that weight.", "These states are calculated without spin–orbit coupling, which would split Ta 5d.", "The remaining notes are on the crystal's structure and ground state.", "In a wide-gap oxide of Ti, V, Nb, Ta, Mo or W, the gap in r²SCAN is typically 0 to 15% below the measured edge of absorption, by our tests.", "With spin–orbit coupling a gap in r²SCAN is usually too narrow, so it needn't be nearer the real one than the gap without."], "structure": {"cell": {"a": 5.522, "b": 7.77, "c": 5.455}, "sites": [["Na", "4c", 0.0258, 0.25, 0.5047], ["Ta", "4a", 0, 0, 0], ["O", "4c", -0.0139, 0.25, 0.0693], ["O", "8d", 0.2129, 0.5355, 0.2881]], "relaxed_in": "r²SCAN", "starting_structure": "a measured one from the Crystallography Open Database"}, "values": {"filled_shells": {"Ta 5d": {"electrons_per_atom": 2.3, "centre_eV": -3.59, "lower_mark_eV": -5.1, "upper_mark_eV": -1.8}, "O 2p": {"electrons_per_atom": 5.0, "centre_eV": -2.12, "lower_mark_eV": -4.5, "upper_mark_eV": -0.4}}, "shares_within_0.3_eV_of_the_valence_band_top_percent": {"O 2p": 98, "the rest": 1}, "shares_within_0.3_eV_of_the_conduction_band_bottom_percent": {"Ta 5d": 96, "O 2p": 4, "the rest": 1}, "shares_of_the_highest_filled_state_percent": {"O 2p": 98, "Ta 5d": 1, "the rest": 1}, "shares_of_the_lowest_empty_state_percent": {"Ta 5d": 98, "O 2p": 2}}, "ground_state": {"method": "r²SCAN", "program": "our DFT code", "energy_above_hull_meV_per_atom": 0, "magnetic_order": "none"}, "run_times": {"this_property": ["Our DFT code, r²SCAN single point with density of states (20 atoms, 100 k-points, 700-point k-mesh for the density of states): 40 s on 16 vCPUs (Intel Xeon)."]}}